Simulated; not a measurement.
{"formula": "Ba6Sb2PN", "space_group": "P2_1/c", "property": "Mössbauer parameters", "of": {"nucleus": "121Sb"}, "method": {"name": "r²SCAN+rVV10", "program": "dft", "known_error": "In our tests its isomer shifts missed 16 measured ones by 0.5 mm/s on average, and its quadrupole couplings missed 83 measured ones of various elements, three of them Sb's, by 10% in the median."}, "notes": ["The parameters are for atoms at rest. Velocities are for the γ ray of 37.13 keV. The coupling is eQVzz, for the ground level's tabulated quadrupole moment Q of −543 mb (Stone, IAEA, INDC(NDS)-0833, 2021).", "The isomer shift is against InSb, from the density at the nucleus by a straight line that is fitted to the measured shifts of 16 sites. In our tests that line put InSb itself at +0.47 mm/s, and not at zero. How well it ranks similar crystals hasn't been tested.", "Spin–orbit coupling is left out, which can move the gradients at and beside Sb. In our tests it moved some heavy elements' by next to nothing, and Bi's in Bi₂Se₃ by over half.", "Where the asymmetry is near 1, the signs and Vzz's axis say little.", "The remaining notes are on the crystal's structure and ground state.", "Without spin–orbit coupling, a narrow gap in r²SCAN+rVV10 of a compound of Sb, Te, Hg or Tl can be too wide as well as too narrow."], "structure": {"cell": {"a": 7.938, "b": 8.264, "c": 13.902, "beta": 124.57}, "sites": [["Ba", "4e", 0.1838, 0.0258, 0.265], ["Ba", "4e", 0.2566, 0.6872, 0.0422], ["Ba", "4e", 0.36, 0.2144, 0.0447], ["Sb", "4e", 0.2666, 0.0564, 0.7504], ["P", "2a", 0, 0, 0], ["N", "2d", 0.5, 0, 0.5]], "relaxed_in": "r²SCAN+rVV10", "starting_structure": "a calculated one from the Alexandria database"}, "values": {"sites": {"Sb": {"isomer_shift_mm_per_s": 1.0, "quadrupole_coupling_mm_per_s": 1.84, "Vzz_1e21_V_per_m2": -4.2, "asymmetry": 0.87, "Vzz_axis": "at 42° to its shortest bond (to Ba)"}}}, "ground_state": {"method": "r²SCAN+rVV10", "program": "dft", "energy_above_hull_meV_per_atom": 64, "magnetic_order": "none"}, "notes_on_the_results": {"notes": ["By Löwdin's projections, Sb's valence shell holds 1.55 s and 3.98 p electrons, of which the p orbital along the axis of Vzz holds 1.33 electrons, and the two across it 1.32 each on average. These counts move charge from anions to cations, so they compare only between sites with like neighbours, and to about 0.03 electron. In our tests an imbalance of under 0.2 electron followed the gradient poorly. In a few test crystals an s electron was worth about −19 mm/s of shift, and a p electron +1."]}, "run_times": {"this_property": ["r²SCAN+rVV10 single point with electric field gradients (20 atoms, 60 k-points): 19 s on 16 vCPUs (AMD EPYC).", "r²SCAN+rVV10 single point (20 atoms, 60 k-points): 27 s on 16 vCPUs (AMD EPYC).", "Together these used 12 vCPU-minutes."]}}